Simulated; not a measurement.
{"material": "amorphous SiO₂/largely crystalline HfO₂ with an oxide layer of 75% Ca and 25% Zr", "family": "dipole layers between amorphous silica and largely crystalline hafnia", "design": {"dopant": "Ca", "codopant": "Zr", "share": 25}, "added_cations_1e14_per_cm2": {"Ca": 5.44, "Zr": 1.81}, "method": "Learned potentials made this structure. NEP89 quenched the two films, and PET-MAD relaxed them, and then, with every mass set to 25 u, melted the middle of the stack at 5000 K, held it at 3200 K for 4.5 ps, cooled it to 1400 K in 9 ps and then to 100 K, and relaxed it. r²SCAN at 500 eV (PAW, Γ point, dipole correction) then relaxed it for up to 12 steps, towards 0.12 eV/Å. Atoms tagged 0 stayed where the potentials put them, and those tagged 2 moved as one body. The undoped stacks' and crystalline oxides' values were calculated beforehand in the DFT code, with the same PAW files. A threshold shift is the vacuum step of a blank, which is the same stack with a layer of HfO₂, less this stack's.", "check_against_measurements": "This method missed its check: for six elements, differences between mean shifts were 0.32 V off, where 0.25 was allowed and predicting no change gives 0.44. That supports a large change's direction, and not its size. The other quantities are unchecked. No measured shift was compared for Ca. No measured shift was compared for Zr.", "limits": "There is no silicon channel, gate metal or fixed charge, and the layer was put at the interface by hand. The potentials have no explicit long-range electrostatics. PET-MAD's energies favour large dipoles more than r²SCAN's do, so it probably exaggerates differences between layers. The slab's free faces can set its gap. The melt's height is fixed by an assumed volume for each oxide, which the added thickness mostly repeats.", "note": "This is one small glass. Its step scatters from glass to glass by 0.6 to 1.2 V, depending on the layer, so only the mean of many is a prediction. A state's shares are as the DFT code divides it among the atoms, and another division would give other shares.", "zero_of_the_shifts": "The blank only adds HfO₂ to HfO₂, which should shift nothing, yet its vacuum step lies 0.26 ± 0.05 V from that of the stack with no layer, for an unknown cause. So the zero of these shifts is unsure by about that much, and those from the blank were mostly more negative than the measured ones.", "threshold_shift_of_all_cells_V": {"mean": -0.646, "standard_error": 0.07, "cells": 127, "mean_from_the_stack_with_no_layer": -0.382}, "r2SCAN": {"vacuum_step_hafnia_less_silica_eV": -1.504, "slab_gap_eV": 3.287, "highest_filled_state_shares": {"O": 0.93, "Si": 0.04, "Hf": 0.0, "Ca": 0.03, "Zr": 0.0}, "lowest_empty_state_shares": {"O": 0.42, "Si": 0.0, "Hf": 0.58, "Ca": 0.0, "Zr": 0.0}, "threshold_shift_V": 0.09, "largest_force_left_eV_per_angstrom": 0.073, "dopants": {"Ca": {"effective_coordination_number": 4.81, "oxygen_bond_angstrom": 2.357, "share_of_its_oxygens_on_Si": 0.5, "share_of_its_oxygens_on_Hf": 0.69}, "Zr": {"effective_coordination_number": 6.25, "oxygen_bond_angstrom": 2.132, "share_of_its_oxygens_on_Si": 0.45, "share_of_its_oxygens_on_Hf": 0.64}}, "Si_O_Si_bridges": 39, "oxygens_on_one_Si": 18, "O_O_bonds": 0}, "structure_from_the_learned_potentials": {"cell_angstrom": [10.5, 10.5, 29.0], "elements": "O O O O O Si Si O Si Si Si O Si Si O O O Si O Si Si O O Si Si Si O O O O O Si O O O O O O O O Si O O O Si O O O O O O O O Si O O O Si Si O Si Si Si O Si O Si O O O O O Hf O O O Hf O Hf O O O O O O O Hf O O O Hf Hf O O O O Hf O O O O O O Hf Hf O Hf O Hf O O Hf O O Hf Hf O O Hf O Hf O Hf O Hf O Hf O O Hf O Hf O O Hf O O O O O O O Hf Hf O Ca Ca O O Ca O Zr O Ca O O O Ca Zr O Ca O", "tags": "101011000000111100101101001100010011001110100001010111001011010010110110211222221212112212212221212111111112222111222112211211122212121221211211111111111111111111", "positions_angstrom": [[9.028, 7.772, 10.562], [6.463, 9.793, 5.413], [8.29, 5.983, 12.345], [7.145, 3.904, 5.794], [5.744, 0.682, 11.951], [9.274, 0.947, 9.151], [5.062, 9.721, 6.251], [4.737, 3.018, 6.337], [2.286, 0.317, 6.331], [1.471, 7.931, 7.6], [6.609, 5.971, 8.686], [3.157, 4.156, 8.067], [9.662, 4.349, 16.081], [9.394, 6.307, 11.165], [1.397, 7.933, 9.332], [10.226, 3.02, 15.323], [5.326, 6.929, 8.312], [5.747, 4.28, 6.529], [2.786, 7.468, 11.922], [3.699, 2.698, 7.527], [9.306, 9.234, 11.22], [4.006, 2.469, 12.142], [3.79, 0.089, 5.695], [3.277, 4.105, 14.772], [8.681, 3.822, 6.362], [6.807, 9.943, 8.681], [9.811, 10.215, 10.046], [1.136, 9.898, 14.444], [4.597, 8.189, 6.142], [6.177, 4.528, 8.08], [0.676, 4.201, 8.706], [2.508, 3.031, 12.171], [8.748, 3.639, 7.982], [8.982, 10.395, 5.474], [0.485, 6.477, 11.563], [6.814, 5.781, 10.242], [1.889, 9.407, 7.043], [8.011, 6.479, 7.966], [9.645, 2.329, 9.928], [7.616, 0.841, 9.094], [2.162, 4.347, 9.334], [4.516, 2.015, 8.746], [2.472, 4.275, 13.302], [9.978, 0.842, 7.69], [9.97, 1.032, 6.074], [5.452, 10.163, 7.79], [8.366, 7.775, 5.651], [2.126, 3.368, 10.637], [2.732, 6.909, 7.348], [10.333, 9.122, 12.461], [0.962, 0.732, 5.467], [6.254, 8.305, 16.875], [1.442, 2.017, 12.845], [1.832, 7.026, 10.669], [9.45, 2.54, 5.715], [2.49, 1.681, 7.204], [7.108, 3.62, 11.944], [7.912, 9.303, 5.992], [6.421, 9.784, 11.609], [6.377, 9.263, 10.053], [9.066, 6.73, 6.706], [6.889, 5.194, 11.779], [4.341, 6.862, 7.002], [4.889, 5.607, 6.097], [10.07, 9.704, 13.983], [9.337, 5.275, 6.024], [9.728, 3.802, 9.242], [5.44, 5.636, 12.312], [0.046, 7.358, 7.036], [2.546, 5.762, 9.976], [9.315, 5.005, 10.219], [7.828, 9.237, 7.626], [9.59, 9.427, 22.047], [5.263, 5.294, 17.112], [6.577, 0.602, 17.95], [0.203, 0.677, 21.767], [6.922, 7.677, 23.138], [5.77, 2.427, 23.577], [4.331, 2.425, 22.057], [2.962, 9.418, 23.519], [9.084, 8.783, 14.835], [0.518, 5.927, 23.583], [1.377, 0.601, 16.728], [5.771, 5.93, 23.577], [1.578, 1.789, 18.958], [9.598, 4.233, 17.72], [6.923, 4.178, 23.143], [2.961, 5.922, 23.531], [4.201, 9.21, 19.894], [0.204, 4.175, 21.77], [9.588, 2.427, 22.05], [5.386, 9.518, 18.238], [2.925, 0.675, 21.572], [5.451, 4.175, 21.761], [2.962, 2.418, 23.536], [3.305, 5.676, 15.167], [9.589, 5.927, 22.046], [9.052, 7.545, 17.682], [0.519, 2.424, 23.587], [2.398, 3.125, 15.824], [9.282, 2.353, 19.93], [3.65, 8.198, 14.708], [5.682, 8.653, 12.441], [4.593, 7.242, 13.06], [2.93, 7.656, 19.419], [6.635, 1.286, 14.609], [0.441, 6.978, 17.465], [5.452, 7.673, 21.752], [4.334, 5.923, 22.056], [2.928, 7.663, 21.571], [8.21, 2.431, 23.515], [8.101, 7.494, 19.436], [8.002, 9.861, 11.943], [4.189, 6.02, 19.918], [1.671, 7.672, 23.156], [1.669, 4.172, 23.163], [8.178, 4.177, 21.558], [3.913, 0.218, 17.344], [5.299, 4.623, 18.892], [8.178, 0.681, 21.558], [6.919, 0.678, 23.14], [1.715, 6.115, 18.728], [4.888, 1.51, 13.77], [8.21, 9.428, 23.508], [2.931, 1.934, 17.472], [3.735, 8.105, 17.539], [8.001, 0.604, 19.369], [2.926, 4.165, 21.579], [0.52, 9.425, 23.584], [4.335, 9.423, 22.049], [1.317, 8.78, 18.676], [1.671, 0.673, 23.158], [7.015, 5.853, 19.243], [0.206, 7.678, 21.762], [8.448, 4.166, 19.388], [5.771, 9.427, 23.57], [8.21, 5.931, 23.51], [9.526, 9.677, 19.917], [8.18, 7.675, 21.555], [6.985, 9.198, 19.547], [9.494, 5.944, 19.968], [5.449, 0.677, 21.755], [0.474, 0.123, 18.658], [4.77, 6.922, 16.16], [6.739, 3.216, 19.129], [8.143, 2.814, 13.892], [1.671, 4.044, 19.654], [3.746, 3.3, 18.696], [0.12, 5.696, 15.859], [7.969, 6.932, 15.472], [9.606, 0.772, 14.177], [1.034, 1.543, 14.723], [8.256, 4.656, 15.373], [5.682, 2.417, 10.438], [5.914, 6.858, 14.583], [9.253, 0.529, 17.775], [1.34, 7.985, 16.085], [1.474, 6.76, 14.138], [2.686, 9.519, 15.918], [3.322, 0.705, 14.747], [7.819, 10.49, 15.992], [4.665, 3.324, 14.622]]}, "structure_after_r2SCAN": {"cell_angstrom": [10.5, 10.5, 29.0], "elements": "O O O O O Si Si O Si Si Si O Si Si O O O Si O Si Si O O Si Si Si O O O O O Si O O O O O O O O Si O O O Si O O O O O O O O Si O O O Si Si O Si Si Si O Si O Si O O O O O Hf O O O Hf O Hf O O O O O O O Hf O O O Hf Hf O O O O Hf O O O O O O Hf Hf O Hf O Hf O O Hf O O Hf Hf O O Hf O Hf O Hf O Hf O Hf O O Hf O Hf O O Hf O O O O O O O Hf Hf O Ca Ca O O Ca O Zr O Ca O O O Ca Zr O Ca O", "tags": "101011000000111100101101001100010011001110100001010111001011010010110110211222221212112212212221212111111112222111222112211211122212121221211211111111111111111111", "positions_angstrom": [[9.05, 7.714, 10.484], [6.463, 9.793, 5.413], [8.296, 6.012, 12.347], [7.145, 3.904, 5.794], [5.917, 0.781, 11.823], [9.269, 0.936, 9.135], [5.062, 9.721, 6.251], [4.737, 3.018, 6.337], [2.286, 0.317, 6.331], [1.471, 7.931, 7.6], [6.609, 5.971, 8.686], [3.157, 4.156, 8.067], [9.732, 4.286, 15.865], [9.408, 6.281, 11.152], [1.384, 7.948, 9.316], [10.289, 2.953, 15.133], [5.326, 6.929, 8.312], [5.747, 4.28, 6.529], [2.805, 7.487, 11.851], [3.699, 2.698, 7.527], [9.36, 9.176, 11.118], [4.075, 2.455, 12.046], [3.79, 0.089, 5.695], [3.334, 4.054, 14.682], [8.681, 3.822, 6.362], [6.807, 9.943, 8.681], [9.821, 10.168, 9.949], [1.224, 9.822, 14.298], [4.597, 8.189, 6.142], [6.177, 4.528, 8.08], [0.676, 4.201, 8.706], [2.577, 3.003, 12.091], [8.748, 3.639, 7.982], [8.982, 10.395, 5.474], [0.502, 6.459, 11.544], [6.885, 5.779, 10.224], [1.889, 9.407, 7.043], [8.011, 6.479, 7.966], [9.654, 2.304, 9.926], [7.612, 0.845, 9.086], [2.162, 4.354, 9.315], [4.516, 2.015, 8.746], [2.544, 4.255, 13.211], [9.978, 0.842, 7.69], [9.97, 1.032, 6.074], [5.452, 10.163, 7.79], [8.366, 7.775, 5.651], [2.144, 3.361, 10.588], [2.732, 6.909, 7.348], [10.456, 9.082, 12.291], [0.962, 0.732, 5.467], [6.356, 8.269, 16.654], [1.518, 1.975, 12.738], [1.826, 7.034, 10.63], [9.45, 2.54, 5.715], [2.49, 1.681, 7.204], [7.138, 3.639, 11.94], [7.912, 9.303, 5.992], [6.511, 9.837, 11.561], [6.416, 9.225, 10.041], [9.066, 6.73, 6.706], [6.902, 5.204, 11.768], [4.341, 6.862, 7.002], [4.889, 5.607, 6.097], [10.172, 9.624, 13.819], [9.337, 5.275, 6.024], [9.736, 3.776, 9.242], [5.414, 5.646, 12.182], [0.046, 7.358, 7.036], [2.54, 5.771, 9.948], [9.334, 4.939, 10.267], [7.828, 9.237, 7.626], [9.691, 9.408, 21.785], [5.461, 5.242, 16.902], [6.645, 0.575, 17.723], [0.304, 0.658, 21.506], [7.022, 7.657, 22.876], [5.871, 2.407, 23.316], [4.432, 2.406, 21.796], [3.063, 9.399, 23.258], [9.185, 8.67, 14.623], [0.619, 5.908, 23.321], [1.466, 0.541, 16.558], [5.872, 5.911, 23.316], [1.691, 1.746, 18.762], [9.765, 4.248, 17.508], [7.023, 4.158, 22.881], [3.062, 5.902, 23.269], [4.29, 9.174, 19.658], [0.304, 4.156, 21.509], [9.688, 2.408, 21.788], [5.484, 9.473, 18.02], [3.026, 0.656, 21.31], [5.551, 4.156, 21.5], [3.062, 2.398, 23.274], [3.351, 5.596, 15.149], [9.69, 5.908, 21.784], [9.122, 7.523, 17.429], [0.619, 2.405, 23.325], [2.428, 3.053, 15.679], [9.408, 2.334, 19.673], [3.706, 8.111, 14.553], [5.698, 8.816, 12.463], [4.645, 7.31, 12.9], [3.009, 7.617, 19.178], [6.686, 1.18, 14.492], [0.484, 6.866, 17.244], [5.553, 7.654, 21.49], [4.434, 5.904, 21.795], [3.029, 7.644, 21.31], [8.31, 2.411, 23.253], [8.189, 7.475, 19.182], [8.091, 9.805, 11.895], [4.296, 5.992, 19.658], [1.771, 7.653, 22.895], [1.769, 4.153, 22.901], [8.279, 4.158, 21.296], [3.993, 0.15, 17.158], [5.425, 4.575, 18.674], [8.279, 0.662, 21.296], [7.02, 0.658, 22.879], [1.812, 6.071, 18.492], [4.956, 1.472, 13.659], [8.31, 9.408, 23.246], [3.04, 1.868, 17.289], [3.835, 8.052, 17.328], [8.077, 0.601, 19.11], [3.026, 4.145, 21.317], [0.62, 9.405, 23.323], [4.436, 9.404, 21.787], [1.41, 8.756, 18.446], [1.771, 0.654, 22.897], [7.121, 5.816, 19.039], [0.307, 7.658, 21.501], [8.558, 4.146, 19.149], [5.871, 9.408, 23.309], [8.311, 5.911, 23.248], [9.611, 9.638, 19.673], [8.281, 7.655, 21.294], [7.082, 9.178, 19.312], [9.609, 5.942, 19.701], [5.549, 0.658, 21.494], [0.552, 0.096, 18.45], [4.878, 6.856, 15.981], [6.872, 3.164, 18.89], [8.209, 2.687, 13.776], [1.766, 4.004, 19.398], [3.875, 3.245, 18.474], [0.133, 5.655, 15.573], [8.068, 6.809, 15.176], [9.685, 0.678, 14.035], [1.101, 1.465, 14.589], [8.287, 4.534, 15.222], [5.74, 2.504, 10.364], [5.98, 6.82, 14.381], [9.332, 0.485, 17.54], [1.419, 7.884, 15.912], [1.562, 6.666, 13.976], [2.751, 9.433, 15.782], [3.4, 0.63, 14.598], [7.885, 10.324, 15.794], [4.719, 3.265, 14.546]]}, "run_times": ["melt and quench of 2 cells with the learned potential PET-MAD, 64 runs (162 atoms): 1,955 to 5,903 s each on 4 vCPUs (AMD EPYC, Intel Xeon).", "r²SCAN relaxation, 127 runs (162 atoms): 81 to 926 s each on 16 vCPUs (AMD EPYC, Intel Xeon).", "HSE06 single point, 4 runs (162 atoms): 489 to 983 s each on 16 vCPUs (AMD EPYC, Intel Xeon)."]}